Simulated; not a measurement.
{"formula": "C17H16O4", "space_group": "P1", "property": "refractive index and optical absorption", "method": {"name": "r²SCAN+rVV10 by independent particles, moved to HSE06's gap, without excitons, local fields, phonons or spin–orbit coupling", "program": "dft", "known_error": "In our tests on three crystals of molecules or rare-gas atoms the refractive index was 6 to 9% too high, partly because their relaxed cells are denser than the measured ones."}, "notes": ["Local fields, which are strong in a molecule or a molecular ion, would lower the index most along its bonds, and can halve the birefringence, though they hardly changed a carbonate's.", "The onsets rest on HSE06's gap, which is too narrow in such crystals, and leave out excitons, which lower a real edge and so take back much of that error, or reverse it. In our two tests, that gap lay 0.3 and 0.4 eV above the measured edge of absorption.", "Coordinates of k are in the reciprocal axes of the conventional cell.", "The remaining notes are on the crystal's structure and ground state.", "In a crystal of molecules, the gap in r²SCAN+rVV10 was typically 35 to 45% narrower than by G₀W₀ in our tests."], "values": {"refractive_index_at_long_wavelengths": 1.76, "electronic_permittivity": 3.1, "refractive_index_at_589_nm": 1.81, "refractive_index_at_589_nm_by_polarisation": {"at 10° from a": 1.72, "at 26° from b": 1.77, "at 6° from c": 1.92}, "birefringence_at_long_wavelengths": 0.184, "birefringence_at_589_nm": 0.2, "abbe_number": 22, "onset_of_direct_absorption_at_1_per_μm_eV": 4.12, "onset_above_band_gap_eV": 0.13, "onset_of_direct_absorption_at_10_per_μm_eV": 4.16, "direct_absorption_at_589_nm_per_μm": 0, "efficiency_of_an_ideal_solar_cell_0.5_μm_thick_by_direct_absorption_percent": 0.0}, "structure": {"cell": {"a": 4.574, "b": 8.067, "c": 9.06, "alpha": 92.71, "beta": 94.5, "gamma": 104.85}, "sites": [["C", "1a", 0, 0, 0], ["C", "1a", -0.0127, 0.3733, 0.5214], ["C", "1a", 0.0762, 0.378, 0.221], ["C", "1a", 0.1124, 0.2523, 0.4539], ["C", "1a", 0.1553, 0.2516, 0.3035], ["C", "1a", 0.268, 0.1108, 0.2319], ["C", "1a", 0.2891, 0.1264, 0.0635], ["C", "1a", 0.3241, 0.3084, 0.0185], ["C", "1a", 0.4668, 0.7444, 0.9421], ["C", "1a", 0.5608, 0.8909, 0.5709], ["C", "1a", 0.5926, 0.8403, 0.8272], ["C", "1a", 0.6046, 0.7756, 0.0867], ["C", "1a", 0.7974, 0.4747, 0.7344], ["C", "1a", 0.8618, 0.9713, 0.8559], ["C", "1a", 0.8749, 0.9033, 0.1127], ["C", "1a", 0.9116, 0.5, 0.438], ["C", "1a", 0.9609, 0.5026, 0.289], ["H", "1a", 0.1718, 0.1548, 0.5198], ["H", "1a", 0.296, 0.3103, 0.8981], ["H", "1a", 0.2554, 0.6462, 0.9184], ["H", "1a", 0.4051, 0.8395, 0.4725], ["H", "1a", 0.4857, 0.0856, 0.0293], ["H", "1a", 0.4801, 0.1011, 0.2907], ["H", "1a", 0.5483, 0.3899, 0.06], ["H", "1a", 0.4994, 0.7036, 0.1753], ["H", "1a", 0.5817, 0.0286, 0.5907], ["H", "1a", 0.564, 0.4512, 0.6837], ["H", "1a", 0.786, 0.8734, 0.5539], ["H", "1a", 0.7983, 0.4489, 0.851], ["H", "1a", 0.8149, 0.5959, 0.4873], ["H", "1a", 0.9192, 0.6083, 0.7239], ["H", "1a", 0.96, 0.0499, 0.7695], ["H", "1a", 0.9094, 0.6016, 0.223], ["O", "1a", 0.0446, 0.9463, 0.2468], ["O", "1a", 0.098, 0.3839, 0.0716], ["O", "1a", 0.4354, 0.7976, 0.6902], ["O", "1a", 0.9486, 0.3597, 0.6682]], "relaxed_in": "r²SCAN+rVV10", "starting_structure": "a measured one from the Crystallography Open Database"}, "ground_state": {"method": "r²SCAN+rVV10", "program": "dft", "energy_above_hull_meV_per_atom": 229, "magnetic_order": "none"}, "notes_on_the_results": {"notes": ["Every transition is moved up by 0.85 eV, which makes the least direct gap 4.12 eV, as in HSE06. The band gap in HSE06 is 3.98 eV, and without phonons nothing is absorbed between the two.", "The transition across r²SCAN+rVV10's least direct gap, at a point near k = (−0.52, 0.29, 0.13), is weak: its Kane energy 2|p|²/m is 0.38 eV, as a mean over polarisations. The first transition at that point whose mean Kane energy is 1 eV or more lies 1.39 eV higher. But absorption is strong just above that gap, so the transition across the least direct gap doesn't describe the edge.", "Some polarisation reaches 1 per μm at 4.12 eV, and at 4.56 eV all of them do, a spread of 0.44 eV. The first polarisation lies at 40° from a and the last perpendicular to the ab plane, 79° apart.", "Up to 11 eV, the mean ε₂, smoothed by 0.1 eV, has peaks of 2.2 at 4.6 eV, 4.7 at 5.6 eV, 2.7 at 6.9 eV and 0.86 at 8.3 eV.", "The remaining notes are on the crystal's structure and ground state.", "Its volume ends 7% smaller than in the measured structure from which it began. The calculation leaves out thermal and zero-point expansion."]}, "run_times": {"this_property": ["HSE06 single point with band energies (37 atoms, 16 k-points, bands at 7 k-points): 25 s on 16 vCPUs (AMD EPYC).", "r²SCAN+rVV10 single point with independent-particle optics (37 atoms, 56 k-points, 137 bands, k·p interpolation between the k-points): 26 s on 16 vCPUs (AMD EPYC).", "r²SCAN+rVV10 single point with independent-particle optics (37 atoms, 56 k-points, 1 k-point for the optics, 51 empty bands): 32 s on 16 vCPUs (AMD EPYC).", "Together these used 22 vCPU-minutes."]}}